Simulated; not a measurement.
{"formula": "RhBrCl2", "space_group": "C2/m", "property": "spin–orbit splittings at the band edges", "method": {"name": "r²SCAN with spin–orbit coupling", "program": "dft", "known_error": "In our tests on 11 semiconductors with no atom heavier than tellurium, r²SCAN's split-off energies were typically 5% under the measured ones (in Carrier and Wei, arXiv:cond-mat/0403409), while its gaps are usually too narrow, and its spin splittings have had only one test against measurement (Sakano et al., arXiv:1205.3005)."}, "notes": ["The bands, and so the gap, were made self-consistent with spin–orbit coupling, with no atom moved.", "The crystal has an inversion, which with time reversal keeps every level twofold, so no band's spins are split.", "Coordinates of k are in the reciprocal axes of the conventional cell.", "The remaining notes are on the crystal's structure and ground state.", "In our tests on compounds of Rh, Ir, Pd, Pt or Au with oxygen or a halogen, the gap in r²SCAN+rVV10 was typically 30 to 50% narrower than HSE06's, which may itself be too wide."], "structure": {"cell": {"a": 6.004, "b": 10.67, "c": 6.044, "beta": 107.22}, "sites": [["Rh", "4g", 0, 0.1691, 0], ["Br", "4i", 0.2287, 0, 0.2425], ["Cl", "8j", 0.2451, 0.3232, 0.2282]], "relaxed_in": "r²SCAN+rVV10", "starting_structure": "a calculated one from the Open Quantum Materials Database"}, "values": {"r²SCAN_gap_without_the_coupling_eV": 1.54, "r²SCAN_gap_with_the_coupling_eV": 1.53, "valence_top_at": "zone-boundary point k = (0, 1, 0)", "conduction_bottom_at": "near k = (0.19, 0.98, 0.35)", "valence_spin_splitting_meV": 0, "valence_spin_splitting_coefficient_α_eV_Å": 0, "conduction_spin_splitting_meV": 0, "conduction_spin_splitting_coefficient_α_eV_Å": 0}, "ground_state": {"method": "r²SCAN+rVV10", "program": "dft", "energy_above_hull_meV_per_atom": 1, "magnetic_order": "none"}, "notes_on_the_results": {"notes": ["Without the coupling, neither edge is a threefold level that lies clear of the other bands, so no split-off energy is given."]}, "run_times": {"this_property": ["r²SCAN single point, 2 runs (8 atoms): 8 s (60 k-points) and 16 s (6×6×6 k-mesh) on 4 vCPUs (Intel Xeon).", "r²SCAN single point with band energies, 2 runs (8 atoms, 60 k-points): 6 s (bands at 16 k-points) and 12 s (bands at 95 k-points) on 4 vCPUs (Intel Xeon).", "r²SCAN+SOC single point with band energies (8 atoms, 60 k-points, with a search for the band edges over many further k-points): 24 s on 16 vCPUs (Intel Xeon).", "Together these used 9.2 vCPU-minutes."]}}